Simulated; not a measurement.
{"fragment": "Al(C2H5)(hfac)", "formula": "AlC7H6O2F6", "abbreviations": {"hfac": "hexafluoroacetylacetonate, C5HO2F6"}, "face": "θ-CuAl₂(001)", "about": "Part of a network of reactions for the thermal atomic layer deposition of CuAl2 on itself. The slab was cut from the crystal at rev-vdW-DF2's lattice (a = 6.044, c = 4.870 Å), and is 7.1 Å thick, with its lowest 55% of atoms held and Al outermost. In rev-vdW-DF2 it had the lowest surface energy of 29 endings of 9 low-index faces that aren't polar, each in its smallest cell, at chemical potentials midway between those of the film's equilibria with its two neighbouring solids. In rev-vdW-DF2's tests of this slab with Cl, CO and an adatom, a finer k-mesh than the energies' moved an energy of adsorption by up to 0.07 eV (5.8%), a wider cell (where the site was the same) by 0.02 eV (1.8%), and more held layers by 0.10 eV (8.0%), where the percentages are of those energies' mean size. The film is taken to be this form of the crystal, though it may grow in another, or be amorphous.", "method": "Plane-wave PAW DFT. rev-vdW-DF2 made the structures and vibrations, from starts that learned potentials proposed, and r²SCAN+rVV10, optB88-vdW and RPBE are single points on those structures. optB88-vdW is close kin to rev-vdW-DF2, so their agreement shows little, and RPBE has no dispersion, so it binds large fragments too weakly. A star marks what is adsorbed. Each fragment is alone in its cell on a clean face, where a film that grows is crowded and rough. Energies are electronic, with no zero-point energy unless they say so. The slab is Al80Cu30, with its lowest 60 atoms held, in a cell of 1.83 nm² by 25 Å, with a dipole correction. Its k-mesh is 2×2 shifted for structures and 3×3 for energies, which are extrapolated from a Gaussian smearing of 0.2 eV. Each energy had a search for lower electronic states. rev-vdW-DF2's also tested for a magnet, and the other methods have spin only where it found one. Free molecules and solids were relaxed in rev-vdW-DF2 too, in cells and meshes of their own, and each method has one cutoff for them and the slab. Atoms count as bonded within 1.22 times the sum of their covalent radii plus 0.1 Å, and hollows of different stacking aren't told apart. Wavenumbers are with the slab held still, so by the reduced mass the stretch of a bond to one of its atoms is too low, by up to about half where that atom is much the lighter.", "search": "The learned potential PET-MAD relaxed 112 starts, which were made by docking it at random sites. It then tried 96 changes to the lowest. Another learned potential relaxed 144 more starts. DFT relaxed 4 of the proposed structures.", "known_errors": ["Against 9 binding energies of H, O and small molecules on Ru, Rh and Ir, derived from measurements, the mean absolute error was 0.33 eV (29% of the mean size) in rev-vdW-DF2, 0.49 (43%) in r²SCAN+rVV10, 0.33 (29%) in optB88-vdW and 0.29 (25%) in RPBE. In rev-vdW-DF2, all of them were too strong. RPBE's error is mostly that of NH₃ and two alkanes, which it binds too weakly or not at all. In rev-vdW-DF2, 7 differences between them of over 0.2 eV (0.61 on average) were 25% off, and 100% had the right sign. So rev-vdW-DF2 missed our pass mark (0.2 eV and 25%, with differences under 50% off and 85% right in sign). Trends between faces are barely tested. No measured case had a halogen, a precursor or a large ligand, or was on Mo or a compound.", "In all 26 whole reactions that were checked against tabulated enthalpies (of metal halides, carbonyls and RuO₄), all four methods put the way from the gaseous precursor to the film too far uphill, by a mean 1.6 to 1.9 eV a molecule (47% to 57% of the mean size). Their spread doesn't show this error, and how it's shared among the steps is unknown.", "A random 75 early fragments were searched again, about three times as hard and from another seed. In rev-vdW-DF2 that found a state over 0.1 eV lower (3% of a mean formation energy) in 6 of them, by at most 0.8 eV. The larger ones among them had had about 50 to 65 starts on PET-MAD, where later ones have 112."], "first_starts_that_became_something_else_on_PET-MAD": {"Al(CF2C(O)CHC(CF3)O)(C2H5)* + F*": 26, "Al(CF2C(O)CHC(CF3)O)(C2H5)F*": 5, "Al(CC(O)CHC(CF3)O)(C2H5)F* + 2 F*": 3, "Al(cyclo[C(CF3)(O)C(CF3)(O)CH])(C2H5)*": 3, "others": 17}, "formation_energy_eV": {"reaction": "Al(solid) + 7 CH4(g) + 2 H2O(g) + 6 HF(g) → Al(C2H5)(hfac)* + 16 H2(g)", "rev-vdW-DF2": 6.98, "r²SCAN+rVV10": 7.69, "optB88-vdW": 6.29, "RPBE": 10.53, "range": "4.24 eV, 54% of their mean size (1.40 eV without RPBE)", "signs": "agree"}, "in_rev-vdW-DF2": {"bonded": "Al to 3 Al; O to 1 Al (×2); C to 1 Al", "bonds_to_the_slab_Å": {"Al1–Al(s)": [2.67, 2.89, 3.06], "O9–Al(s)": [1.94], "C13–Al(s)": [2.23], "O14–Al(s)": [1.89]}, "own_bonds_Å": {"Al1–C2": 1.96, "C2–C5": 1.54, "Al1–O9": 1.88, "O9–C10": 1.39, "C10–C11": 1.35, "C11–C13": 1.47, "Al1–O14": 1.87, "C13–O14": 1.46, "C13–C15": 1.52, "C15–F16": 1.36, "C15–F17": 1.36, "C15–F18": 1.36, "C10–C19": 1.51, "C19–F20": 1.36, "C19–F21": 1.36, "C19–F22": 1.35}, "bader_charge_e": "not given, as its basins were doubtful", "work_function_eV": {"clean": 4.06, "with_it": 4.32}, "largest_move_of_a_slab_atom_Å": 0.6, "structure_Å": "Al1 0.00 0.00 2.26; C2 0.75 -0.45 4.01; H3 0.62 -1.53 4.21; H4 0.15 0.08 4.77; C5 2.24 -0.05 4.12; H6 2.86 -0.59 3.39; H7 2.38 1.03 3.95; H8 2.64 -0.28 5.12; O9 -1.88 -0.01 2.10; C10 -2.54 1.02 2.76; C11 -2.08 2.29 2.84; H12 -2.68 2.99 3.43; C13 -0.85 2.85 2.25; O14 0.12 1.82 1.87; C15 -0.18 3.75 3.28; F16 -1.00 4.78 3.61; F17 0.99 4.28 2.83; F18 0.13 3.10 4.44; C19 -3.69 0.54 3.61; F20 -3.23 -0.02 4.76; F21 -4.42 -0.43 2.99; F22 -4.53 1.54 3.95; Al(s) 0.62 2.03 0.05; Al(s) -2.01 -0.27 0.19; Al(s) 0.74 -1.15 -0.03; Al(s) -1.49 3.96 0.42"}, "run_times": ["a search for a fragment's poses with the learned potential PET-MAD (132 atoms): 1,641 s on 16 vCPUs (AMD EPYC).", "relaxations with a learned potential, and not DFT (132 atoms): 50 s on one shared H100.", "rev-vdW-DF2 relaxation of a slab, 5 runs (110 to 132 atoms): 31 to 444 s each on 16 vCPUs (AMD EPYC).", "rev-vdW-DF2 single point on a slab, with a search for lower electronic states, 3 runs (110 to 132 atoms): 31 to 362 s each on 16 vCPUs (AMD EPYC).", "r²SCAN+rVV10 single point on a slab, with a search for lower electronic states, 2 runs (110 to 132 atoms): 165 to 319 s each on 16 vCPUs (AMD EPYC).", "optB88-vdW single point on a slab, with a search for lower electronic states, 2 runs (110 to 132 atoms): 66 to 127 s each on 16 vCPUs (AMD EPYC).", "RPBE single point on a slab, with a search for lower electronic states, 2 runs (110 to 132 atoms): 41 to 147 s each on 16 vCPUs (AMD EPYC).", "rev-vdW-DF2 force constants of an adsorbate by finite differences in the DFT code, 4 runs (132 atoms): 832 to 1,989 s each on 16 vCPUs (AMD EPYC, Intel Xeon)."]}